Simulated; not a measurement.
{"formula": "W12SiB6", "space_group": "Im-3", "property": "plasma frequency and Fermi velocity", "method": {"name": "r²SCAN", "program": "The DFT code and BoltzTraP2 26.3.1", "known_error": "In our tests on 28 metals, its plasma frequencies missed the measured ones by 13% in the median and were mostly too high, most of all in the magnets Fe and FeSn, at 1.7 and 2.6 times the measured."}, "notes": ["BoltzTraP2 interpolated the bands from 347 irreducible k-points. The sums over the Fermi surface are at 300 K, without spin–orbit coupling. The plasma frequency is Drude's, unscreened. All electrons are taken to have one mean free path λ, which isn't calculated. Correlations that make electrons heavier are left out."], "structure": {"cell": {"a": 7.763}, "sites": [["W", "24g", 0, 0.1878, 0.294], ["Si", "2a", 0, 0, 0], ["B", "12e", 0.111, 0, 0.5]], "relaxed_in": "r²SCAN", "starting_structure": "a calculated one from the Alexandria database"}, "values": {"plasma_frequency_eV": 2.6, "rms_fermi_velocity_1e5_m_per_s": 2.57, "resistivity_times_mean_free_path_1e-16_ohm_m2": 20.7}, "ground_state": {"method": "r²SCAN", "program": "dft", "energy_above_hull_meV_per_atom": 116, "magnetic_order": "none"}, "notes_on_the_results": {"notes": ["On their own k-mesh, these sums have 0.48 states per eV and atom at the Fermi level."]}, "run_times": {"this_property": ["r²SCAN single point with band energies (19 atoms, 6×6×6 k-mesh, bands at 24 k-points): 24 s on 4 vCPUs (AMD EPYC).", "r²SCAN single point with band energies, 6 runs (19 atoms, 6×6×6 k-mesh): from 11 s (bands at 148 k-points) to 44 s (bands at 320 k-points) on 16 vCPUs (Intel Xeon), summing to 2.8 min.", "BoltzTraP2, band interpolation and Boltzmann transport, 4 runs (19 atoms, 9 bands): from 3 s (24 irreducible k-points) to 3 s (347 irreducible k-points) on 4 vCPUs (AMD EPYC), summing to 12 s.", "Together these used 47 vCPU-minutes."]}}